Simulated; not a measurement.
{"formula": "Sc4FeRh", "space_group": "C2/c", "property": "relaxed structure and formation energy", "method": {"name": "r²SCAN", "program": "dft", "known_error": "On magnetic metals in our tests, it missed measured formation enthalpies by 0.08 eV per atom and volumes by 2% on average. Its competing phases and elements may have used any of our builds. Put on one zero, their energies agreed within 0.13 meV per atom in nine of ten, but about one magnetic run in fifty ended in another state."}, "notes": ["A learned potential took the relaxation's first steps, and DFT finished it. No distortion of lower symmetry was looked for, except any that an order of spins or orbitals brings, so the crystal may be unstable against one.", "The hull is built from a list of measured and predicted phases of these elements, in the same method. Most of those were relaxed by a learned potential and then loosely by DFT, which in a few left the potential's cell as it was.", "In our tests the cohesive energies of 22 transition metals missed by 0.4 eV per atom on average, and a compound carries its elements' errors in proportion.", "The states at the Fermi level are averaged over about 0.1 eV.", "A label such as Sc1 counts that element's sites, in the structure's order.", "The formation energy is relative to hcp Sc (ferromagnetic in r²SCAN, unlike the real metal; the moments lower that metal by about 40 meV per Sc atom), ferromagnetic bcc Fe and fcc Rh.", "Our list of phases has no other structure of this formula, so none was compared.", "r²SCAN puts the magnetic metals Cr, Fe and Co too low in energy beside many of their compounds, so one that has been made can seem unstable, most of all where that element is among its competing phases. In our tests, the formation energies of CoSb, Co₂P, Zr₂Co, HfCo₂, FeGe, FeSi and Cr₃Si lay about 0.1 to 0.2 eV per atom above measured ones, but those of Pt's alloys with Cr or Fe (CrPt₃, FePt, FePt₃ and Fe₃Pt) lay about as far below.", "r²SCAN can give a metal moments that are too large, or that the real one lacks, and can choose the wrong order."], "structure": {"cell": {"a": 8.258, "b": 12.191, "c": 5.523, "beta": 120.57}, "sites": [["Sc", "8f", 0.128, 0.1773, 0.0978], ["Sc", "8f", 0.1973, 0.4364, 0.2797], ["Fe", "4e", 0, 1.0012, 0.25], ["Rh", "4e", 0, 0.64, 0.25]], "relaxed_in": "r²SCAN", "before_relaxation": {"source": "a calculated one from the Alexandria database", "space_group": "C2/c", "cell": {"a": 8.235, "b": 11.936, "c": 5.726, "beta": 122.65}, "sites": [["Sc", "8f", 0.1232, 0.1762, 0.0944], ["Sc", "8f", 0.2051, 0.4371, 0.289], ["Fe", "4e", 0, 0.9994, 0.25], ["Rh", "4e", 0, 0.6362, 0.25]]}}, "values": {"formation_energy_eV_per_atom": -0.309, "energy_above_hull_meV_per_atom": 107, "cohesive_energy_eV_per_atom": 4.68, "band_gap_eV": 0.0, "states_at_fermi_level_per_eV_per_atom": 0.8, "unenhanced_sommerfeld_coefficient_mJ_per_K2_per_mol_of_atoms": 1.89, "density_g_per_cm3": 4.7, "volume_Å3_per_atom": 19.95, "magnetic_order": "antiferromagnetic", "kind_of_order_is_decided_in_this_method": true, "net_moment_μB_per_formula_unit": 0.0, "dimensions_of_bonding": 3, "is_polar": false, "nearest_neighbours_Å": {"Sc–Fe": 2.64, "Sc–Rh": 2.69}, "neighbours": {"Sc1": "2 Fe at 2.71 and 2.73 Å, 2 Rh at 2.78 Å and 8 Sc at 3.19 to 3.38 Å", "Sc2": "2 Fe at 2.64 and 2.70 Å, 2 Rh at 2.69 and 2.93 Å and 9 Sc at 3.10 to 3.51 Å", "Fe": "8 Sc at 2.64 to 2.73 Å and 2 Fe at 2.76 Å", "Rh": "8 Sc (2 at 2.69, 4 at 2.78 and 2 at 2.93 Å)"}, "lowest_mixture_of_other_formulas": [{"formula": "Sc11Rh4", "space_group": "Fm-3m", "share_of_atoms": 0.625, "formation_energy_eV_per_atom": -0.601, "structure_is_by_analogy": true}, {"formula": "ScFe2", "space_group": "Fd-3m", "share_of_atoms": 0.25, "formation_energy_eV_per_atom": -0.164, "structure_is_from": "the Materials Project"}, {"formula": "Sc", "share_of_atoms": 0.125}], "energy_above_that_mixture_meV_per_atom": 107}, "run_times": {"relaxation_and_ground_state": ["The learned potential PET-OMat, first guess at the structure, which DFT may not use (12 atoms): 11 s on 4 vCPUs (AMD EPYC).", "r²SCAN single point, 2 runs (12 atoms): 21 s (192 k-points, light settings) and 26 s (45 k-points, spin-polarised) on 4 vCPUs (AMD EPYC).", "r²SCAN single point, 21 runs (spin-polarised): from 16 s (12 atoms, 192 k-points, light settings) to 3.4 min (48 atoms, 56 k-points, light settings) on 16 vCPUs (AMD EPYC), summing to 19 min.", "r²SCAN relaxation, 4 runs: from 20 s (12 atoms, 175 k-points, 8 steps) to 2.8 min (24 atoms, 100 k-points, spin-polarised, 10 steps) on 16 vCPUs (AMD EPYC), summing to 5.2 min.", "r²SCAN single point, 3 runs (12 atoms, spin-polarised, light settings): from 28 s (160 k-points) to 36 s (192 k-points) on 16 vCPUs (AMD EPYC), summing to 1.7 min.", "r²SCAN single point with band energies (24 atoms, 192 k-points, bands at 160 k-points, spin-polarised): 2.0 min on 16 vCPUs (AMD EPYC).", "Together these used 7.4 vCPU-hours."]}}